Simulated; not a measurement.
{"formula": "Sr2MgIrGa2", "space_group": "Ibam", "property": "optical response and colour of a metal", "method": {"name": "r²SCAN", "program": "dft", "known_error": "In our tests on 21 metals, its reflectance near 633 nm missed the measured one by 4 percentage points in the median, but by 19 to 28 in copper, TiN and AuAl₂, and in an earlier test by 38 in VN."}, "notes": ["The spectrum is that of independent particles, without local fields or spin–orbit coupling. The free electrons' damping isn't calculated, but taken as 0.1 eV. The transitions between bands are smeared by 0.1 eV, and their lifetimes, which would smooth peaks and dips, are left out.", "A reflectance is a flat surface's at normal incidence, and the colour is that of its mirror reflection in daylight. They and ε are means over polarisations. The film is free-standing and has that mean ε, and the sunlight is AM1.5G. The sphere is far smaller than the wavelength, and a value for a range is a mean over photon energy.", "The lowest plasmon is taken as the first energy at which ε₁ rises through zero with an ε₂ under 2, or under 5 if that zero is sharp. The strongest peak of energy loss can lie far higher. Over 8 eV ε₁ often grazes zero, so the plasmon can be many eV wide, and another zero could have counted. Its energy hasn't been tested against measurement."], "structure": {"cell": {"a": 6.272, "b": 15.36, "c": 6.263}, "sites": [["Sr", "8j", 0.247, 0.1637, 0], ["Mg", "4a", 0, 0, 0.25], ["Ir", "4b", 0.5, 0, 0.25], ["Ga", "8j", 0.219, 0.4062, 0]], "relaxed_in": "r²SCAN", "starting_structure": "a calculated one from the Alexandria database"}, "values": {"unscreened_plasma_energy_of_free_electrons_eV": 2.54, "least_unscreened_plasma_energy_over_polarisations_eV": 2.37, "polarisation_of_plasmon_and_onset": "along b", "lowest_plasmon_eV": 11.56, "interband_onset_eV": null, "reflectance_percent": {"450 nm": 47, "550 nm": 52, "633 nm": 52, "650 nm": 50}, "permittivity_at_633_nm": {"ε1": -0.03, "ε2": 18}, "interband_ε2": {"0.5 eV": 53, "0.75 eV": 34, "1 eV": 22, "1.25 eV": 16, "1.5 eV": 17, "2 eV": 17, "3 eV": 9.0, "5 eV": 4.6}, "plasmonic_quality_−ε1/ε2_at_633_nm": 0.0, "colour_CIELAB": {"L*": 77, "a*": -2, "b*": 4, "C*": 5}, "sunlight_absorbed_by_an_opaque_piece_percent": 48, "daylight_through_a_10_nm_film_percent": 31, "width_of_hyperbolic_range_eV": 0.0, "absorption_of_a_small_sphere_in_water_um2_per_um3": {"400 to 700 nm": 22, "700 to 1350 nm": 7.4}, "mean_interband_ε2_from_800_to_2500_nm": 27}, "ground_state": {"method": "r²SCAN", "program": "dft", "energy_above_hull_meV_per_atom": 71, "magnetic_order": "none"}, "notes_on_the_results": {"notes": ["The free electrons' plasma energy is 2.54 eV (2.5 along a, 2.8 along b and 2.4 along c). The plasmon is given for light polarised along b, where the crystal conducts best. That polarisation's ε₁ first rises through zero at 1.24 eV, but with an ε₂ of 12 that is too damped to count as a plasmon. The lowest zero that is sharp, or has little loss, is the plasmon at 11.56 eV.", "For light polarised along b, the ε₂ of the transitions between bands is already over 1 at 0.3 eV, the lowest energy that is looked at, so no onset is given. A clear window, in which it stays under 1 just above the plasmon, is looked for only where the plasmon lies under 5 eV.", "At 633 nm, by axis, ε is −4.7 + 20i along a, 2.5 + 17i along b and 2.1 + 16i along c. Depending on the polarisation, it reflects 58% along a, 49% along b and 48% along c, a contrast of 11 points by the unrounded values.", "The absorption of a small sphere of it in water has no strong, clear peak between 0.5 and 5 eV, but rises to 82 μm² per μm³ by 5 eV. The sphere's plasmon needs ε₁ near −3.5 and a small ε₂.", "From 1.01 eV to 2.67 eV, ε₁ is negative for one polarisation and positive for another, and that is the widest of several such stretches. But to count as hyperbolic it has to be larger in size than ε₂ in both, and no such range is 0.05 eV wide. Within that stretch it comes nearest at 1.20 eV, where ε is −12 + 22i along a, −1.1 + 12i along b and 9.0 + 15i along c."]}, "run_times": {"this_property": ["r²SCAN single point with independent-particle optics (12 atoms, 200 k-points, 100-point k-mesh for the optics, 188 bands, k·p interpolation between the k-points): 3.1 min on 4 vCPUs (Intel Xeon)."]}}